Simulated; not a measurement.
{"formula": "AgGaTe2", "space_group": "I-42d", "property": "a calculation that gave no result", "of": "the optical frequencies, with the atoms that move in each", "method": {"name": "lattice dynamics at Γ, starting from the crystal as relaxed in LAK", "program": "VASP 6.6.1", "in_general": "The harmonic frequencies at the zone centre of the primitive cell are calculated in the ground state's own method and magnetic order, for a metal or an insulator. They leave out the longitudinal shift, anharmonicity and the rest of the zone, so they can't show that a crystal is stable. Against 15 or more crystals' measurements, r²SCAN's and HSE06's highest frequency was typically 2 or 3% off, more if soft. Our DFT code gives the force constants, or VASP the forces on displaced atoms, from which our own scripts take them. The scripts impose the crystal's symmetry and the acoustic sum rule, and find the modes."}, "notes": ["Its times may leave out other runs that it had begun."], "structure": {"cell": {"a": 6.537, "c": 12.317}, "sites": [["Ag", "4a", 0, 0, 0], ["Ga", "4b", 0, 0, 0.5], ["Te", "8d", 0.2736, 0.25, 0.125]], "relaxed_in": "LAK", "starting_structure": "a measured one from the Crystallography Open Database"}, "notes_on_the_results": {"notes": ["VASP's forces in the displaced cells contradict one another, since two force constants that have to be equal differ by 2.4 eV/Å²."]}, "run_times": {"this_calculation": ["VASP, LAK forces in one displaced cell for Γ phonons, 7 runs (8 atoms, 147 k-points): 3.6 to 7.6 min each on 16 vCPUs, summing to 38 min."]}}